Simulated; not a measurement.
{"formula": "BiI3", "space_group": "R-3", "property": "relaxed structure and ground state", "method": {"name": "r²SCAN+rVV10", "program": "dft", "spin_orbit_shift_from": {"band gap": "r²SCAN+rVV10+SOC", "formation energy": "r²SCAN+rVV10+SOC"}, "in_general": "The crystal is relaxed with density functional theory in a plane-wave PAW code, using r²SCAN+rVV10, with spin. That is r²SCAN, a meta-GGA functional, with the nonlocal rVV10 term for dispersion forces. DFT starts from a learned potential's guess (PET-MAD or PET-OMat) where that lies near the starting structure, and from the starting structure too where the guess goes far. A few collinear magnetic orders are tried wherever a moment survives, and the relaxation keeps the starting symmetry unless such an order lowers it. All this is at 0 K, for perfectly ordered crystals, without zero-point energy, spin–orbit coupling or a Hubbard U."}, "values": {"volume_Å3_per_atom": 42.92, "density_g_per_cm3": 5.7, "formation_energy_eV_per_atom": -0.513, "cohesive_energy_eV_per_atom": 2.24, "band_gap_eV": 2.72, "least_direct_gap_eV": 2.74, "formation_energy_with_spin_orbit_eV_per_atom": -0.433, "band_gap_with_spin_orbit_eV": 1.5, "magnetic_order": "none"}, "structure": {"cell": {"a": 7.55, "c": 20.871}, "sites": [["Bi", "6c", 0, 0, 0.1666], ["I", "18f", 0.0033, 0.3353, 0.9198]], "relaxed_in": "r²SCAN+rVV10", "starting_structure": "a measured one from the Crystallography Open Database", "before_relaxation": {"space_group": "R-3", "cell": {"a": 7.516, "c": 20.718}, "sites": [["Bi", "6c", 0, 0, 0.1667], ["I", "18f", 0.002, 0.3415, 0.9195]]}}, "measured": ["Measured at an unlisted temperature: a = 7.516 Å and c = 20.718 Å (Zeitschrift für Kristallographie 123, 67, 1966; COD 8104287). The relaxed volume is 1.6% larger. In the measured cell, the relaxed fractional coordinates put every atom within 0.06 Å of its measured place."], "notes_on_the_results": {"notes": ["Relaxed BiI₃: space group R-3, 8 atoms in the primitive cell, 42.92 Å³ per atom, 5.70 g/cm³", "Neighbours: Bi has 6 I (3 at 3.08 and 3 at 3.10 Å) [BiI₆ octahedron]. I has 2 Bi at 3.08 and 3.10 Å (90° apart).", "The strongest bonds, judged by their lengths, form layers, and the shortest contact between those is I–I at 4.19 Å.", "Formation energy: −0.513 eV per atom, from rhombohedral Bi (space group R-3m) and solid I₂ (space group Cmce).", "Magnetism: no moments survive from a start with parallel spins.", "Band gap (r²SCAN+rVV10): 2.72 eV, indirect, from a point near k = (0.09, 0.11, 0.76) to a point near k = (0, 0, 1). At their nearest, the two edges' k-points lie 0.18 Å⁻¹ apart. The least direct gap is 2.74 eV, at a point near k = (0, 0, 1). Here k is in the reciprocal axes of the conventional cell.", "Band gap in r²SCAN+rVV10, with spin–orbit coupling: 1.50 eV, against 2.72 eV without it. With it the least direct gap is 1.58 eV.", "In r²SCAN+rVV10 the coupling raises the formation energy by 0.080 eV per atom, to −0.433."]}, "run_times": {"this_calculation": ["r²SCAN+rVV10 single point, 2 runs (8 atoms): 9 s (25 k-points) and 22 s (3×3×3 k-mesh, spin-polarised) on 4 vCPUs (Intel Xeon).", "r²SCAN+rVV10 relaxation (8 atoms, 3×3×3 k-mesh, 6 steps): 10 s on 4 vCPUs (Intel Xeon).", "r²SCAN+rVV10 relaxation (8 atoms, 5×5×5 k-mesh, 5 steps): 7 s on 16 vCPUs (AMD EPYC).", "r²SCAN+rVV10 single point with band energies (8 atoms, 3×3×3 k-mesh, bands at 52 k-points): 9 s on 16 vCPUs (AMD EPYC).", "r²SCAN+rVV10 single point with band energies, 2 runs (8 atoms, 3×3×3 k-mesh): 7 s (bands at 25 k-points) and 12 s (bands at 15 k-points) on 4 vCPUs.", "r²SCAN+rVV10+SOC single point with band energies, 2 runs (8 atoms, 25 k-points): 11 s (bands at 11 k-points) and 28 s (with a search for the band edges over many further k-points) on 16 vCPUs.", "Together these used 19 vCPU-minutes."]}}